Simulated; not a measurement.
{"material": "amorphous SiO₂/largely crystalline HfO₂ with an oxide layer of 50% Ba and 50% Sc", "family": "dipole layers between amorphous silica and largely crystalline hafnia", "design": {"dopant": "Sc", "codopant": "Ba", "share": 50}, "added_cations_1e14_per_cm2": {"Ba": 3.63, "Sc": 3.63}, "method": "Learned potentials made this structure. NEP89 quenched the two films, and PET-MAD relaxed them, and then, with every mass set to 25 u, melted the middle of the stack at 5000 K, held it at 3200 K for 4.5 ps, cooled it to 1400 K in 9 ps and then to 100 K, and relaxed it. r²SCAN at 500 eV (PAW, Γ point, dipole correction) then relaxed it for up to 12 steps, towards 0.12 eV/Å. Atoms tagged 0 stayed where the potentials put them, and those tagged 2 moved as one body. The undoped stacks' and crystalline oxides' values were calculated beforehand in the DFT code, with the same PAW files. A threshold shift is the vacuum step of a blank, which is the same stack with a layer of HfO₂, less this stack's.", "check_against_measurements": "This method missed its check: for six elements, differences between mean shifts were 0.32 V off, where 0.25 was allowed and predicting no change gives 0.44. That supports a large change's direction, and not its size. The other quantities are unchecked. No measured shift was compared for Ba. Measured with Sc alone, in other stacks: −0.05 V for a whole film of its oxide, with fixed charge taken out (Adachi et al., ECS Transactions 11(4), 157, 2007).", "limits": "There is no silicon channel, gate metal or fixed charge, and the layer was put at the interface by hand. The potentials have no explicit long-range electrostatics. PET-MAD's energies favour large dipoles more than r²SCAN's do, so it probably exaggerates differences between layers. The slab's free faces can set its gap. The melt's height is fixed by an assumed volume for each oxide, which the added thickness mostly repeats.", "note": "This is one small glass. Its step scatters from glass to glass by 0.6 to 1.2 V, depending on the layer, so only the mean of many is a prediction. A state's shares are as the DFT code divides it among the atoms, and another division would give other shares.", "zero_of_the_shifts": "The blank only adds HfO₂ to HfO₂, which should shift nothing, yet its vacuum step lies 0.26 ± 0.05 V from that of the stack with no layer, for an unknown cause. So the zero of these shifts is unsure by about that much, and those from the blank were mostly more negative than the measured ones.", "threshold_shift_of_all_cells_V": {"mean": -0.88, "standard_error": 0.081, "cells": 128, "mean_from_the_stack_with_no_layer": -0.615}, "r2SCAN": {"vacuum_step_hafnia_less_silica_eV": -1.443, "slab_gap_eV": 3.506, "highest_filled_state_shares": {"O": 0.94, "Si": 0.05, "Hf": 0.0, "Sc": 0.0, "Ba": 0.01}, "lowest_empty_state_shares": {"O": 0.39, "Si": 0.0, "Hf": 0.55, "Sc": 0.05, "Ba": 0.0}, "threshold_shift_V": -0.165, "largest_force_left_eV_per_angstrom": 0.096, "dopants": {"Ba": {"effective_coordination_number": 5.9, "oxygen_bond_angstrom": 2.709, "share_of_its_oxygens_on_Si": 0.62, "share_of_its_oxygens_on_Hf": 0.38}, "Sc": {"effective_coordination_number": 4.9, "oxygen_bond_angstrom": 2.084, "share_of_its_oxygens_on_Si": 0.2, "share_of_its_oxygens_on_Hf": 0.85}}, "Si_O_Si_bridges": 44, "oxygens_on_one_Si": 8, "O_O_bonds": 0}, "structure_from_the_learned_potentials": {"cell_angstrom": [10.5, 10.5, 29.0], "elements": "O O O Si O Si O Si O O O Si Si O Si O Si O O Si O O O Si Si O O O Si Si O Si O Si O Si O Si O Si O O Si O Si O O O O Si O O O O O O O O O O Si O Si O Si O O O O O Si O Hf Hf O Hf O O O O O O Hf O Hf Hf O Hf O Hf O O O O O Hf Hf Hf O O Hf O Hf O O O O Hf Hf O O O Hf O O O Hf O O Hf O O O Hf O O O O O O Hf O Hf O O O Hf O O Hf O O Hf O Sc Sc O O O O O O Ba Sc O Ba Ba Sc O Ba O O", "tags": "111010011010001111101001000000111001010101100100101101010011110010001110222112122122121111221112111212121121212122121122212221212111212212121221111111111111111111", "positions_angstrom": [[2.616, 5.936, 9.881], [5.206, 2.232, 12.285], [5.578, 10.334, 11.161], [3.048, 6.274, 8.344], [5.924, 5.791, 9.709], [3.704, 4.766, 5.879], [3.866, 1.414, 7.39], [5.285, 0.631, 12.47], [1.449, 0.506, 12.432], [5.513, 8.206, 5.265], [7.867, 6.708, 11.244], [8.765, 9.824, 6.197], [5.03, 0.634, 8.206], [2.208, 0.648, 5.441], [2.449, 0.483, 13.736], [6.401, 0.336, 13.666], [5.701, 7.186, 8.907], [1.101, 8.416, 12.06], [8.406, 1.56, 9.712], [8.962, 6.721, 6.388], [5.747, 7.61, 12.479], [8.94, 5.704, 7.668], [10.147, 10.12, 5.353], [2.724, 4.688, 10.953], [7.987, 1.631, 8.184], [7.657, 6.452, 5.418], [0.04, 3.918, 8.825], [5.44, 9.821, 7.315], [5.764, 9.775, 5.708], [8.961, 4.293, 8.465], [1.978, 9.882, 14.793], [7.92, 10.444, 13.158], [2.218, 3.383, 10.169], [3.611, 1.467, 5.789], [2.461, 5.691, 5.276], [6.916, 8.062, 11.479], [8.666, 0.412, 7.387], [9.27, 1.297, 11.026], [1.766, 6.825, 7.523], [2.022, 0.053, 8.704], [6.324, 6.992, 7.462], [8.152, 4.44, 9.844], [5.188, 3.83, 12.331], [6.371, 1.542, 8.257], [6.106, 6.777, 5.856], [9.907, 10.319, 10.947], [8.414, 3.063, 7.535], [5.112, 5.533, 5.453], [1.645, 9.684, 9.999], [1.471, 6.856, 5.914], [6.33, 8.29, 9.901], [1.273, 1.498, 8.774], [4.819, 0.511, 5.113], [4.293, 4.404, 11.128], [8.879, 8.308, 6.793], [6.657, 4.494, 12.015], [3.632, 4.993, 7.5], [3.628, 3.132, 5.467], [2.666, 1.97, 14.427], [3.704, 10.483, 9.098], [0.859, 9.83, 11.416], [7.912, 9.139, 12.159], [1.202, 9.896, 5.859], [1.726, 8.403, 5.38], [7.148, 5.354, 10.717], [1.096, 9.805, 7.464], [4.09, 7.516, 8.543], [7.354, 10.024, 5.38], [8.382, 1.311, 12.357], [2.038, 4.889, 12.386], [0.839, 2.786, 9.667], [10.402, 6.494, 5.647], [4.035, 9.359, 23.453], [9.292, 9.354, 23.465], [5.182, 0.606, 23.887], [2.991, 9.556, 19.775], [0.728, 4.207, 15.518], [0.256, 2.354, 22.069], [2.109, 9.582, 17.971], [5.508, 5.858, 22.068], [5.178, 4.109, 23.882], [5.38, 5.738, 19.14], [4.031, 5.856, 23.453], [8.038, 2.354, 21.882], [5.491, 2.248, 19.502], [1.373, 0.606, 22.351], [9.231, 7.271, 19.608], [8.932, 7.336, 17.254], [4.245, 0.254, 16.136], [0.354, 5.959, 19.577], [0.259, 9.356, 22.07], [8.033, 5.858, 21.882], [2.344, 1.955, 17.734], [0.224, 2.471, 18.865], [3.935, 3.618, 19.766], [1.368, 7.605, 22.347], [3.752, 2.117, 16.417], [2.231, 2.417, 19.69], [6.813, 7.71, 20.28], [2.742, 0.611, 23.826], [0.37, 0.287, 18.172], [10.435, 7.6, 23.88], [3.605, 5.674, 19.909], [5.178, 7.606, 23.884], [10.448, 2.404, 10.97], [6.814, 0.856, 20.158], [7.996, 0.606, 23.844], [5.726, 7.581, 18.337], [4.032, 2.356, 23.455], [1.46, 0.52, 20.19], [2.781, 5.852, 21.864], [8.309, 2.715, 17.826], [1.369, 4.104, 22.348], [2.787, 9.367, 21.866], [2.105, 7.233, 15.657], [5.513, 9.359, 22.074], [8.754, 2.539, 19.727], [6.837, 3.745, 20.199], [2.738, 4.107, 23.822], [9.29, 2.352, 23.465], [0.253, 5.853, 22.065], [9.326, 4.553, 19.819], [7.993, 7.607, 23.839], [6.623, 4.107, 22.364], [10.435, 4.103, 23.883], [4.086, 7.908, 19.543], [2.785, 2.354, 21.864], [3.975, 0.833, 19.72], [2.739, 7.608, 23.816], [10.437, 5.962, 17.543], [8.356, 9.158, 19.721], [1.508, 4.284, 20.308], [9.287, 5.852, 23.464], [9.32, 0.465, 19.592], [7.992, 4.105, 23.838], [8.042, 9.364, 21.883], [1.829, 5.566, 16.548], [10.439, 0.603, 23.886], [1.465, 7.538, 20.293], [6.627, 0.607, 22.368], [7.231, 8.984, 18.067], [5.512, 2.356, 22.075], [6.622, 7.607, 22.365], [3.29, 4.235, 16.008], [10.133, 3.025, 16.934], [7.576, 5.684, 19.76], [2.302, 5.786, 18.469], [4.577, 4.305, 13.738], [8.78, 10.161, 14.447], [4.812, 7.864, 16.618], [5.4, 2.33, 17.544], [3.886, 0.047, 13.108], [10.482, 8.192, 14.198], [3.148, 9.043, 16.228], [9.775, 9.125, 17.856], [7.284, 0.508, 16.37], [3.68, 8.447, 11.241], [2.504, 3.95, 14.097], [8.465, 7.201, 15.429], [6.088, 6.401, 14.705], [7.339, 6.299, 17.805], [10.251, 1.174, 16.544]]}, "structure_after_r2SCAN": {"cell_angstrom": [10.5, 10.5, 29.0], "elements": "O O O Si O Si O Si O O O Si Si O Si O Si O O Si O O O Si Si O O O Si Si O Si O Si O Si O Si O Si O O Si O Si O O O O Si O O O O O O O O O O Si O Si O Si O O O O O Si O Hf Hf O Hf O O O O O O Hf O Hf Hf O Hf O Hf O O O O O Hf Hf Hf O O Hf O Hf O O O O Hf Hf O O O Hf O O O Hf O O Hf O O O Hf O O O O O O Hf O Hf O O O Hf O O Hf O O Hf O Sc Sc O O O O O O Ba Sc O Ba Ba Sc O Ba O O", "tags": "111010011010001111101001000000111001010101100100101101010011110010001110222112122122121111221112111212121121212122121122212221212111212212121221111111111111111111", "positions_angstrom": [[2.585, 5.937, 9.874], [5.082, 2.254, 12.334], [5.477, 10.394, 11.151], [3.048, 6.274, 8.344], [5.919, 5.778, 9.701], [3.704, 4.766, 5.879], [3.866, 1.414, 7.39], [5.186, 0.652, 12.484], [1.394, 0.512, 12.441], [5.513, 8.206, 5.265], [7.834, 6.685, 11.28], [8.765, 9.824, 6.197], [5.03, 0.634, 8.206], [2.208, 0.648, 5.441], [2.37, 0.462, 13.758], [6.314, 0.361, 13.667], [5.698, 7.182, 8.909], [1.071, 8.419, 12.096], [8.388, 1.546, 9.714], [8.962, 6.721, 6.388], [5.692, 7.593, 12.499], [8.94, 5.704, 7.668], [10.147, 10.12, 5.353], [2.678, 4.707, 10.967], [7.987, 1.631, 8.184], [7.657, 6.452, 5.418], [0.04, 3.918, 8.825], [5.44, 9.821, 7.315], [5.764, 9.775, 5.708], [8.961, 4.293, 8.465], [1.856, 9.855, 14.792], [7.833, 10.464, 13.173], [2.193, 3.382, 10.205], [3.611, 1.467, 5.789], [2.461, 5.691, 5.276], [6.876, 8.027, 11.511], [8.666, 0.412, 7.387], [9.24, 1.28, 11.034], [1.766, 6.825, 7.523], [2.009, 0.049, 8.711], [6.324, 6.992, 7.462], [8.152, 4.439, 9.851], [5.125, 3.852, 12.356], [6.371, 1.542, 8.257], [6.106, 6.777, 5.856], [9.856, 10.293, 10.974], [8.414, 3.063, 7.535], [5.112, 5.533, 5.453], [1.606, 9.706, 10.015], [1.471, 6.856, 5.914], [6.305, 8.279, 9.932], [1.279, 1.505, 8.769], [4.819, 0.511, 5.113], [4.249, 4.444, 11.149], [8.879, 8.308, 6.793], [6.61, 4.463, 12.006], [3.632, 4.993, 7.5], [3.628, 3.132, 5.467], [2.568, 1.952, 14.46], [3.687, 10.466, 9.085], [0.819, 9.821, 11.434], [7.829, 9.144, 12.187], [1.202, 9.896, 5.859], [1.726, 8.403, 5.38], [7.126, 5.331, 10.723], [1.096, 9.805, 7.464], [4.09, 7.516, 8.543], [7.354, 10.024, 5.38], [8.329, 1.307, 12.353], [1.987, 4.9, 12.403], [0.826, 2.779, 9.671], [10.402, 6.494, 5.647], [3.774, 9.263, 23.548], [9.031, 9.258, 23.56], [4.921, 0.51, 23.982], [2.77, 9.5, 19.872], [0.55, 4.109, 15.606], [-0.006, 2.258, 22.163], [1.892, 9.546, 18.067], [5.246, 5.762, 22.163], [4.917, 4.012, 23.977], [5.115, 5.658, 19.215], [3.77, 5.759, 23.547], [7.777, 2.258, 21.977], [5.238, 2.195, 19.596], [1.112, 0.51, 22.445], [8.968, 7.154, 19.7], [8.691, 7.266, 17.338], [4.021, 0.241, 16.249], [0.098, 5.847, 19.644], [-0.003, 9.26, 22.164], [7.772, 5.761, 21.976], [2.153, 2.041, 17.808], [-0.011, 2.346, 18.982], [3.692, 3.556, 19.916], [1.107, 7.508, 22.441], [3.566, 2.119, 16.494], [1.994, 2.35, 19.783], [6.55, 7.621, 20.364], [2.481, 0.514, 23.92], [0.117, 0.165, 18.326], [10.174, 7.504, 23.975], [3.339, 5.618, 19.996], [4.916, 7.51, 23.978], [10.426, 2.378, 10.964], [6.543, 0.784, 20.248], [7.735, 0.51, 23.938], [5.479, 7.495, 18.42], [3.771, 2.259, 23.55], [1.219, 0.424, 20.285], [2.52, 5.756, 21.958], [8.12, 2.59, 17.899], [1.108, 4.008, 22.442], [2.526, 9.271, 21.96], [1.832, 7.211, 15.752], [5.252, 9.263, 22.168], [8.505, 2.435, 19.809], [6.591, 3.66, 20.287], [2.477, 4.011, 23.916], [9.029, 2.255, 23.559], [-0.008, 5.757, 22.159], [9.064, 4.454, 19.883], [7.731, 7.51, 23.933], [6.362, 4.01, 22.459], [10.174, 4.007, 23.977], [3.832, 7.836, 19.623], [2.524, 2.258, 21.959], [3.722, 0.77, 19.804], [2.478, 7.512, 23.91], [10.194, 5.885, 17.612], [8.1, 9.052, 19.819], [1.238, 4.19, 20.402], [9.026, 5.756, 23.558], [9.054, 0.36, 19.726], [7.731, 4.009, 23.933], [7.781, 9.268, 21.977], [1.597, 5.511, 16.601], [10.178, 0.507, 23.98], [1.231, 7.398, 20.381], [6.366, 0.511, 22.462], [6.996, 8.891, 18.146], [5.251, 2.26, 22.169], [6.361, 7.511, 22.46], [3.126, 4.247, 16.018], [9.98, 2.892, 17.03], [7.317, 5.59, 19.836], [2.06, 5.639, 18.529], [4.504, 4.333, 13.761], [8.665, 10.177, 14.48], [4.574, 7.831, 16.698], [5.189, 2.315, 17.64], [3.817, 0.032, 13.153], [10.314, 8.18, 14.193], [2.924, 9.024, 16.305], [9.541, 9.016, 18.008], [7.079, 0.433, 16.428], [3.646, 8.471, 11.216], [2.412, 3.933, 14.119], [8.282, 7.22, 15.501], [5.889, 6.413, 14.784], [7.086, 6.225, 17.867], [10.093, 1.038, 16.664]]}, "run_times": ["melt and quench of 2 cells with the learned potential PET-MAD, 64 runs (162 atoms): 1,989 to 7,762 s each on 4 vCPUs (AMD EPYC, Intel Xeon).", "r²SCAN relaxation, 128 runs (162 atoms): 109 to 644 s each on 16 vCPUs (AMD EPYC, Intel Xeon).", "HSE06 single point, 4 runs (162 atoms): 524 to 730 s each on 16 vCPUs (AMD EPYC)."]}